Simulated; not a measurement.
{"formula": "Hf5GaSb3", "space_group": "P6_3/mcm", "property": "vacancy", "of": {"defect": "Hf vacancy", "site": ["Hf", "4d", "1/3", "2/3", 0], "charge": 0}, "method": {"name": "r²SCAN supercell, relaxed in a fixed cell", "program": "dft", "known_error": "In 25 pure metals the vacancy's energy was 0.3 eV from the measured one on average and up to 1.1 eV off; no alloy or metallic compound was checked, and of magnetic compounds only two oxides, whose O vacancies were 0.3 and 0.9 eV too high."}, "notes": ["It is in a supercell of 54 atoms that repeats every 10.3 Å.", "Its cell was run without spin, so no moment was looked for.", "In the compound the chemical potential of Hf is at most its element's, and wherever it is lower, the vacancy costs less by as much.", "An element's sites are numbered in the order in which the structure lists them.", "The values leave out spin–orbit coupling."], "values": {"formation_energy_with_its_atom_put_in_its_element_eV": 1.27, "the_same_with_no_atom_moved_eV": 1.51, "element_as": "hcp Hf (space group P6_3/mmc)", "change_of_net_moment_muB": null}, "structure": {"cell": {"a": 8.583, "c": 5.76}, "sites": [["Hf", "4d", "1/3", "2/3", 0], ["Hf", "6g", 0.2682, 0, 0.25], ["Ga", "2b", 0, 0, 0], ["Sb", "6g", 0.6098, 0, 0.25]], "relaxed_in": "r²SCAN", "starting_structure": "a calculated one from the Materials Cloud three-dimensional crystals database, as copied in the data set Massive Atomic Diversity"}, "ground_state": {"method": "r²SCAN", "program": "dft", "energy_above_hull_meV_per_atom": 0, "magnetic_order": "none"}, "notes_on_the_results": {"notes": ["Of the sites that DFT relaxed, the cheapest is Hf1. The energy with no atom moved is rough, since it adds the gain by relaxing as found on the relaxation's coarser k-points.", "Relaxing moves the nearest atoms: 2 Hf by 0.09 Å inwards; 6 Sb by 0.08 Å inwards.", "The final run's finer k-points lowered the vacancy's energy by 0.08 eV, which is included. A learned potential (PET-OMat) gave DFT its first guesses, and found no other low minimum by pushing the atoms around this vacancy. Also relaxed: Hf2, 0.11 eV higher (its largest move is Ga's 0.19 Å).", "The remaining notes are on the crystal's structure and ground state.", "Spin–orbit coupling takes the ground state's density of states at the Fermi level from 0.35 to 0.28 per eV per atom."]}, "run_times": {"this_property": ["The learned potential PET-OMat, relaxations of a supercell with a vacancy (53 atoms, 2 defect positions): 48 s on 16 vCPUs (AMD EPYC).", "r²SCAN relaxation in a fixed cell, 3 runs (3×3×3 k-mesh): from 71 s (53 atoms, 5 steps) to 2.1 min (53 atoms, 6 steps) on 16 vCPUs (AMD EPYC), summing to 5.1 min.", "r²SCAN single point, 5 runs: from 23 s (18 atoms, 384 k-points) to 4.0 min (53 atoms, 128 k-points) on 16 vCPUs (AMD EPYC), summing to 8.7 min.", "r²SCAN single point (18 atoms, 81 k-points): 22 s on 4 vCPUs (AMD EPYC).", "Together these used 3.9 vCPU-hours.", "Its runs, timed or not, include those on the perfect crystal, but not any shared ones behind its element's energy."]}}